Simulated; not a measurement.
{"formula": "Ca2Rh4Ga3Ge", "space_group": "P-4m2", "property": "optical response and colour of a metal", "method": {"name": "r²SCAN", "program": "dft", "known_error": "In our tests on 21 metals, its reflectance near 633 nm missed the measured one by 4 percentage points in the median, but by 19 to 28 in copper, TiN and AuAl₂, and in an earlier test by 38 in VN."}, "notes": ["The spectrum is that of independent particles, without local fields or spin–orbit coupling. The free electrons' damping isn't calculated, but taken as 0.1 eV. The transitions between bands are smeared by 0.1 eV, and their lifetimes, which would smooth peaks and dips, are left out.", "A reflectance is a flat surface's at normal incidence, and the colour is that of its mirror reflection in daylight. They and ε are means over polarisations. The film is free-standing and has that mean ε, and the sunlight is AM1.5G. The sphere is far smaller than the wavelength, and a value for a range is a mean over photon energy.", "The lowest plasmon is taken as the first energy at which ε₁ rises through zero with an ε₂ under 2, or under 5 if that zero is sharp. The strongest peak of energy loss can lie far higher. Over 8 eV ε₁ often grazes zero, so the plasmon can be many eV wide, and another zero could have counted. Its energy hasn't been tested against measurement."], "values": {"unscreened_plasma_energy_of_free_electrons_eV": 3.78, "least_unscreened_plasma_energy_over_polarisations_eV": 2.86, "polarisation_of_plasmon_and_onset": "across c", "lowest_plasmon_eV": 13.08, "interband_onset_eV": null, "reflectance_percent": {"450 nm": 57, "550 nm": 60, "633 nm": 59, "650 nm": 59}, "permittivity_at_633_nm": {"ε1": -5.8, "ε2": 19}, "interband_ε2": {"0.5 eV": 95, "0.75 eV": 49, "1 eV": 30, "1.25 eV": 28, "1.5 eV": 25, "2 eV": 19, "3 eV": 7.8, "5 eV": 4.4}, "plasmonic_quality_−ε1/ε2_at_633_nm": 0.31, "colour_CIELAB": {"L*": 82, "a*": -1, "b*": 3, "C*": 3}, "sunlight_absorbed_by_an_opaque_piece_percent": 37, "daylight_through_a_10_nm_film_percent": 26, "width_of_hyperbolic_range_eV": 0.0, "absorption_of_a_small_sphere_in_water_um2_per_um3": {"400 to 700 nm": 22, "700 to 1350 nm": 5.3}, "mean_interband_ε2_from_800_to_2500_nm": 40}, "structure": {"cell": {"a": 4.327, "c": 9.646}, "sites": [["Ca", "2g", 0, 0.5, 0.2372], ["Rh", "1a", 0, 0, 0], ["Rh", "1b", 0.5, 0.5, 0], ["Rh", "2g", 0, 0.5, 0.6216], ["Ga", "1c", 0.5, 0.5, 0.5], ["Ga", "2g", 0, 0.5, 0.8775], ["Ge", "1d", 0, 0, 0.5]], "relaxed_in": "r²SCAN", "starting_structure": "a calculated one from the Alexandria database"}, "ground_state": {"method": "r²SCAN", "program": "dft", "energy_above_hull_meV_per_atom": 51, "magnetic_order": "none"}, "notes_on_the_results": {"notes": ["The free electrons' plasma energy is 3.78 eV (4.2 across c and 2.9 along c). The plasmon is given for light polarised across c, where the crystal conducts best. That polarisation's ε₁ first rises through zero at 4.35 eV, but with an ε₂ of 5.0 that is too damped to count as a plasmon. With such a loss a zero counts only if its width is under a fifth of its energy, and this one's width is 3.07 eV. The lowest zero that is sharp, or has little loss, is the plasmon at 13.08 eV.", "For light polarised across c, the ε₂ of the transitions between bands is already over 1 at 0.3 eV, the lowest energy that is looked at, so no onset is given. A clear window, in which it stays under 1 just above the plasmon, is looked for only where the plasmon lies under 5 eV.", "At 633 nm, depending on the polarisation, it reflects 57% across c and 64% along c, a contrast of 7 points.", "The absorption of a small sphere of it in water has no strong, clear peak between 0.5 and 5 eV, but rises to 75 μm² per μm³ by 5 eV. The sphere's plasmon needs ε₁ near −3.5 and a small ε₂.", "From 5.44 eV to 6.78 eV, ε₁ is negative for one polarisation and positive for another, and that is the widest of several such stretches. But to count as hyperbolic it has to be larger in size than ε₂ in both, and no such range is 0.05 eV wide. Within that stretch it comes nearest at 6.12 eV, where ε is 2.3 + 5.0i across c and −1.0 + 4.8i along c."]}, "run_times": {"this_property": ["r²SCAN single point with independent-particle optics (10 atoms, 300 k-points, 75-point k-mesh for the optics, 156 bands, k·p interpolation between the k-points): 95 s on 4 vCPUs (AMD EPYC)."]}}